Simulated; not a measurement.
{"formula": "SrSb2Se4", "space_group": "Cmcm", "property": "electric field gradients and quadrupole couplings", "method": {"name": "r²SCAN+rVV10", "program": "dft", "known_error": "In our tests on 74 crystals, 83 quadrupole couplings of various elements lay typically 10% from the measured ones, and within 25% four times in five, though small ones can be far off."}, "notes": ["The gradients are for atoms at rest. Vzz is the tensor's principal value of largest size. A coupling is the size of eQVzz/h, for the isotope's tabulated quadrupole moment Q (Stone, IAEA, INDC(NDS)-0833, 2021). A site's number counts its element's sites in the structure's order.", "Spin–orbit coupling is left out, which can move the gradients at and beside Sb. In our tests it moved some heavy elements' by next to nothing, and Bi's in Bi₂Se₃ by over half.", "The remaining notes are on the crystal's structure and ground state.", "The ground state's two gaps alone don't show whether spin–orbit coupling has inverted the bands.", "With spin–orbit coupling a gap in r²SCAN+rVV10 is usually too narrow, unless the bands are inverted, so it needn't be nearer the real one than the gap without."], "caution": "The crystal's structure or ground state is in some doubt; see the notes after the results.", "values": {"sites": {"Sr": {"Vzz_1e21_V_per_m2": 4.94, "asymmetry": 0.23, "isotope": "87Sr", "quadrupole_coupling_size_MHz": 36.4, "highest_NQR_line_MHz": 6.05}, "Sb": {"Vzz_1e21_V_per_m2": -4.44, "asymmetry": 0.14, "Vzz_axis": "towards a neighbouring Se", "isotope": "121Sb", "quadrupole_coupling_size_MHz": 58.2, "highest_NQR_line_MHz": 17.4}, "Se1": {"Vzz_1e21_V_per_m2": -26.8, "asymmetry": 0.04}, "Se2": {"Vzz_1e21_V_per_m2": 25.2, "asymmetry": 0.73}, "Se3": {"Vzz_1e21_V_per_m2": -9.07, "asymmetry": 0.41}}}, "structure": {"cell": {"a": 4.119, "b": 13.467, "c": 14.03}, "sites": [["Sr", "4c", 0, 0.1109, 0.25], ["Sb", "8f", 0, 0.3661, 0.0694], ["Se", "4a", 0, 0, 0], ["Se", "4c", 0, 0.4466, 0.25], ["Se", "8f", 0, 0.2711, 0.6164]], "relaxed_in": "r²SCAN+rVV10", "starting_structure": "a calculated one from the Alexandria database"}, "ground_state": {"method": "r²SCAN+rVV10", "program": "dft", "energy_above_hull_meV_per_atom": 62, "magnetic_order": "none"}, "notes_on_the_results": {"notes": ["Among the atoms of Sb, Vzz lies along 2 different directions.", "By Löwdin's projections, Sb's p orbital along the axis of Vzz holds 0.81 electrons, and the two across it 0.79 each on average. These counts move charge from anions to cations, so they compare only between sites with like neighbours, and to about 0.03 electron. In our tests an imbalance of under 0.2 electron followed the gradient poorly.", "The remaining notes are on the crystal's structure and ground state.", "In r²SCAN+rVV10, a gap as narrow as this crystal's is often half the real one, or less."]}, "run_times": {"this_property": ["r²SCAN+rVV10 single point with electric field gradients (14 atoms, 96 k-points): 30 s on 4 vCPUs (AMD EPYC).", "r²SCAN+rVV10 single point (14 atoms, 96 k-points): 49 s on 4 vCPUs (AMD EPYC).", "Together these used 5.3 vCPU-minutes."]}}